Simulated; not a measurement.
{"formula": "Ag2MgGeS4", "space_group": "Pmn2_1", "property": "refractive index and optical absorption", "method": {"name": "r²SCAN by independent particles, moved to HSE06's gap, without excitons, local fields, phonons or spin–orbit coupling", "program": "dft", "known_error": "In our tests on 54 crystals with direct gaps over 1.2 eV, it missed the refractive index measured below the gap by 3% on average, while Abbe numbers were about a quarter too high, and absorption near the edge was often only half the measured."}, "notes": ["The onsets share the error of HSE06's gap. In our tests on 80 compounds of Cu or Ag, HSE06 missed the measured gap by 0.35 eV on average, and was usually too narrow.", "The remaining notes are on the crystal's structure and ground state.", "r²SCAN puts Cu's and Ag's filled d levels too high, so such a compound's gap is typically 0.6 to 1.1 eV too narrow, and can close."], "values": {"refractive_index_at_long_wavelengths": 2.34, "electronic_permittivity": 5.45, "refractive_index_at_589_nm": 2.49, "refractive_index_at_589_nm_by_polarisation": {"along a": 2.45, "along b": 2.52, "along c": 2.52}, "birefringence_at_long_wavelengths": 0.084, "birefringence_at_589_nm": 0.073, "abbe_number": null, "onset_of_direct_absorption_at_1_per_μm_eV": 2.42, "onset_above_band_gap_eV": 0.21, "onset_of_direct_absorption_at_10_per_μm_eV": 3.46, "direct_absorption_at_589_nm_per_μm": 0, "efficiency_of_an_ideal_solar_cell_0.5_μm_thick_by_direct_absorption_percent": 14.0}, "structure": {"cell": {"a": 7.688, "b": 7.071, "c": 6.581}, "sites": [["Ag", "4b", 0.2413, 0.174, 0], ["Mg", "2a", 0, 0.3541, 0.4787], ["Ge", "2a", 0, 0.6713, 0.9849], ["S", "2a", 0, 0.3826, 0.8527], ["S", "2a", 0, 0.6659, 0.3224], ["S", "4b", 0.2366, 0.8291, 0.8824]], "relaxed_in": "r²SCAN", "starting_structure": "a calculated one from the Alexandria database"}, "ground_state": {"method": "r²SCAN", "program": "dft", "energy_above_hull_meV_per_atom": 8, "magnetic_order": "none"}, "notes_on_the_results": {"notes": ["Every transition is moved up by 0.68 eV, which makes the least direct gap 2.21 eV, as in HSE06. That is also its band gap.", "The transition across r²SCAN's least direct gap, at Γ, is allowed: its Kane energy 2|p|²/m is 1.15 eV, as a mean over polarisations (3.4 along a, 0.00 along b and 0.00 along c).", "Some polarisation reaches 1 per μm at 2.23 eV, and at 2.66 eV all of them do, a spread of 0.43 eV. By axis, it is first reached at 2.23 eV along a, 2.66 eV along b and 2.57 eV along c.", "Up to 9 eV, the mean ε₂, smoothed, has peaks of 6.9 at 5.9 eV and 8.4 at 8.1 eV.", "The mean index rises by 0.1585 from 656 to 486 nm, for an Abbe number of 9.4, which doesn't count, since the crystal absorbs at or near those wavelengths.", "Sunlight (AM1.5G) offers 10.5 mA/cm² above the band gap of 2.21 eV, of which a film 500 nm thick on a mirror, with no reflection at its front, absorbs 8.0. With only the radiative loss of a perfect absorber with that gap, a film's efficiency would be 14.0%."]}, "run_times": {"this_property": ["HSE06 single point (16 atoms, 36 k-points): 21 s on 16 vCPUs (AMD EPYC).", "r²SCAN single point with independent-particle optics, 2 runs (16 atoms, 48 k-points): 31 s (1 k-point for the optics, 27 empty bands) and 8.8 min (67 empty bands) on 4 vCPUs (AMD EPYC).", "Together these used 43 vCPU-minutes."]}}